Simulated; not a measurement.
{"formula": "Zn3BeSe4", "space_group": "I-42m", "property": "point defect", "of": {"defect": "Be on Zn's site", "site": ["Zn", "4d", 0, 0.5, 0.25]}, "method": {"name": "r²SCAN supercell at one k-point, searched from several starting structures in PBEsol, corrected for its size, and set against HSE06's band edges", "program": "VASP 6.6.1, with our DFT code for the band edges and the permittivity, and pydefect 0.10.1 for the correction"}, "notes": ["An electron that might trap itself beside it wasn't sought. Only the nearest neighbours are listed, so longer bonds may be left out. HSE06 often makes so wide a gap too narrow, by a few tenths of an eV or, in the widest, by over 2 eV, so levels may lie further from one edge or both than is given, and one just inside the true gap may be missed. The edges' error also passes into the formation energies of charged states, and of those with a shallow or localised carrier.", "The remaining notes are on the crystal's structure and ground state.", "The gap in r²SCAN is typically 20 to 30% too narrow, by our tests."], "values": {"host_band_gap_eV": 2.98, "stable_charges": [0], "transition_levels": [], "formation_energy_with_fermi_level_at_valence_band_top_eV": {"0": 0.09}, "formation_energy_with_fermi_level_in_mid_gap_eV": 0.09, "growth_for_these_energies": {"favours_the_defect": "most", "chemical_potentials_from_elements_at_0_K_eV": {"Be": -0.18, "Zn": 0.0}, "in_equilibrium_with": ["the phases into which the crystal would decompose, in its place", "solid BeSe from the Materials Project", "solid ZnSe from the Materials Project"]}}, "structure": {"cell": {"a": 5.542, "c": 11.049}, "sites": [["Zn", "2a", 0, 0, 0], ["Zn", "4d", 0, 0.5, 0.25], ["Be", "2b", 0, 0, 0.5], ["Se", "8i", 0.2342, 0.2342, 0.3815]], "relaxed_in": "r²SCAN", "starting_structure": "a calculated one from the Alexandria database"}, "ground_state": {"method": "r²SCAN", "program": "our DFT code", "energy_above_hull_meV_per_atom": 10, "magnetic_order": "none"}, "notes_on_the_results": {"notes": ["Charges from +2 to −2 were calculated, in a supercell of 48 atoms whose images lie 10.4 Å apart. There, at one mean-value k-point, away from Γ, VASP relaxed 15 defect structures with PBEsol, and then, with r²SCAN, the best at each charge that the defect held. A relaxation stops, often at its first step in the second functional, once it is predicted to gain under 4 meV more in the first or 8 meV in the second, and that gain is counted. One that runs out of steps may have up to 50 meV left. The size correction (after Kumagai and Oba) uses a static permittivity of 9.0 to 9.1 by axis. Of two sites it is on the one that is lowest at a charge of 0, by 0.09 eV in PBEsol. Its other charges were started only there, and on another site its levels may differ.", "Aligned by the mean electrostatic potential, HSE06's valence-band top lies 0.33 eV below r²SCAN's, and its conduction-band bottom 0.18 eV above r²SCAN's, whose gap is 2.47 eV with the supercell's settings. Unless it is said below, a deep level stays put while those edges move, so its depth changes by that edge's shift.", "The defect is neutral at every Fermi level, with no level in the gap.", "At a charge of 0, it has 4 Se at 2.28 Å, where Zn had 4 Se at 2.44 Å.", "These energies put the crystal 10 meV per atom above its competing phases of other formulas, which is within the functional's error, so it is taken as level with them, which narrows the chemical potentials' range or fixes them."], "on_the_method": {"known_error": "This sort of defect wasn't checked systematically, but donors' levels deeper than 0.1 eV were 0.4 eV from measured ones on average, and anion vacancies' 0.6 eV; formation energies were 0.5 eV off for Schottky and Frenkel pairs, nearly all in halides, and a like calculation of neutral oxygen vacancies was 0.8 eV off."}}, "run_times": {"this_property": ["Our DFT code, r²SCAN single point (8 atoms, 75 k-points): 7 s on 4 vCPUs (AMD EPYC).", "Our DFT code, HSE06 single point (8 atoms, 75 k-points): 23 s on 16 vCPUs (AMD EPYC).", "Our DFT code, r²SCAN single point with band energies (8 atoms, 147 k-points, bands at 4 k-points): 8 s on 4 vCPUs (AMD EPYC).", "Our DFT code, r²SCAN DFPT Γ-point phonons, permittivity and Born charges with their ground state (8 atoms, 5×5×5 k-mesh, further k-points of its own for the field's response): 26 s on 16 vCPUs (AMD EPYC).", "pydefect, finite-size charge corrections, 11 runs: 2 s each on 4 vCPUs (AMD EPYC), summing to 22 s.", "Its runs, timed or not, include those on the perfect crystal, and any on an element, but not those behind its hull of competing phases."]}}